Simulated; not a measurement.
{"material": "amorphous Hf₀.₉Be₀.₁O₁.₉ on GaN", "family": "amorphous insulators on GaN and silicon carbide", "design": {"channel": "GaN", "host": "Hf", "guest": "Be", "share": 0.1, "nitrogen": 0}, "what": "one cell of amorphous Hf₀.₉Be₀.₁O₁.₉", "formula": "Be4Hf32O68", "method": "Quenched from the melt with the learned potential PET-MAD, which also gave the vibrations, and relaxed with its cell in r²SCAN (our DFT code). The gap with vibrations is from one snapshot, so its difference from the gap at rest is noisy. A gap is at Γ. It passes over one filled level for every 20 anions, and up to as many empty ones that are spread over fewer than ten atoms. The optical permittivity is from r²SCAN in VASP.", "check_against_measurements": {"summary": "Barriers for holes were compared with 18 photoemission values from three groups, mostly of simple oxides on GaN. A change of insulator within one group's values was 0.63 eV off, against 1.03 eV for predicting no change, but among the metal oxides alone it was hardly better than predicting no change. Barriers for electrons failed the same check (1.6 eV off, no better than no change), and oxynitrides, the interface's own dipole and the other properties are unchecked.", "properties": {"barrier for holes": {"bar": "missed, with an error in a change of 0.63 eV, where 0.5 was allowed and predicting no change gives 1.03", "least_change_taken_as_resolved": "0.65 eV"}}, "failed": {"barrier for electrons": "an error in a change of 1.63 eV, against a bar of 0.50 and 1.60 for predicting no change"}}, "known_limit": "Against 12 measured cases on GaN and SiC, ten of this method's conduction edges were within about 0.8 eV, as often high as low. MgO's was about 3 eV too low, and that of an oxide of Al and Ti 1.5 eV too high. So a change in the barrier for electrons between insulators was no better than predicting none.", "caveats": ["By our own rule, a cell is partly crystallised if its cations' strongest Bragg peak is over half a perfect crystal's. Glassy ones have 0.15 to 0.4 of it, and some lie between.", "The hybrid's gaps of these glasses can miss those of real films by about 2 eV either way. Silica's is 9.9 eV against a measured 8.9 (Afanas'ev and Stesmans, 2000), and MgO's barriers on GaN are 2.3 eV for holes and 0.1 for electrons, against a measured 1.2 and 2.8 (Supardan and colleagues, 2019)."], "quench_ps": 13.8, "partly_crystallised": false, "density_g_cm3": 8.552, "optical_permittivity_zz": 3.995, "gap_ev": {"r2scan": 4.624, "hse06": 5.708, "dielectric_dependent_pbe0": 6.465, "dielectric_dependent_pbe0_with_vibrations": 5.903}, "cations": {"Be": {"anions_around": 4.0, "median_bond_angstrom": 1.639}, "Hf": {"anions_around": 6.375, "median_bond_angstrom": 2.107}}, "largest_force_left_ev_angstrom": 0.032, "structure_from_learned_potential": {"lattice_angstrom": [[10.964, 0.0, 0.0], [0.0, 10.964, 0.0], [0.0, 0.0, 10.964]], "sites_fractional": [["O", 0.0037, 0.0892, 0.7478], ["O", 0.9289, 0.3601, 0.1855], ["O", 0.2258, 0.6842, 0.2688], ["O", 0.5109, 0.575, 0.6992], ["O", 0.0802, 0.359, 0.6745], ["O", 0.1542, 0.667, 0.5114], ["Hf", 0.5356, 0.9736, 0.8672], ["Hf", 0.3033, 0.9737, 0.075], ["Hf", 0.0285, 0.5542, 0.6135], ["O", 0.7063, 0.4852, 0.1821], ["Hf", 0.8196, 0.6617, 0.1502], ["O", 0.7562, 0.0805, 0.3561], ["O", 0.7858, 0.3726, 0.9925], ["Hf", 0.7506, 0.1925, 0.9592], ["Hf", 0.4159, 0.0799, 0.5893], ["O", 0.371, 0.831, 0.1952], ["Hf", 0.2959, 0.6748, 0.0872], ["O", 0.3548, 0.0544, 0.8985], ["O", 0.4703, 0.8882, 0.0105], ["O", 0.5487, 0.0747, 0.4635], ["Hf", 0.9201, 0.2512, 0.6383], ["Hf", 0.2184, 0.5428, 0.3862], ["Hf", 0.6406, 0.9368, 0.3745], ["O", 0.5833, 0.2869, 0.3309], ["O", 0.2021, 0.2145, 0.8012], ["O", 0.5105, 0.9544, 0.6865], ["Hf", 0.0705, 0.7221, 0.8861], ["O", 0.8487, 0.3088, 0.4505], ["O", 0.9136, 0.6718, 0.5483], ["O", 0.2196, 0.8133, 0.9982], ["Be", 0.8461, 0.7185, 0.6742], ["O", 0.8014, 0.8656, 0.4397], ["O", 0.4977, 0.4153, 0.907], ["O", 0.8071, 0.1123, 0.5879], ["Hf", 0.9945, 0.9705, 0.1195], ["O", 0.3764, 0.6323, 0.9078], ["Hf", 0.5602, 0.5945, 0.9126], ["O", 0.8333, 0.2655, 0.8017], ["O", 0.1494, 0.6157, 0.7465], ["Be", 0.784, 0.3674, 0.1373], ["O", 0.8719, 0.6093, 0.3126], ["O", 0.2885, 0.1782, 0.4885], ["O", 0.1246, 0.8528, 0.7605], ["Hf", 0.6648, 0.4862, 0.63], ["Hf", 0.6871, 0.2182, 0.4646], ["Hf", 0.0054, 0.3139, 0.3469], ["Be", 0.2627, 0.8326, 0.2943], ["O", 0.2657, 0.9997, 0.6566], ["O", 0.0667, 0.4505, 0.4526], ["O", 0.4115, 0.2234, 0.7009], ["Hf", 0.3829, 0.2827, 0.9007], ["O", 0.9298, 0.6323, 0.7807], ["Hf", 0.1979, 0.8334, 0.5841], ["Hf", 0.9016, 0.0146, 0.4597], ["O", 0.6275, 0.3148, 0.6049], ["O", 0.6672, 0.6957, 0.0341], ["O", 0.6355, 0.5302, 0.44], ["O", 0.7239, 0.2274, 0.1419], ["O", 0.5652, 0.8062, 0.4752], ["O", 0.6985, 0.523, 0.8149], ["O", 0.849, 0.8558, 0.6982], ["O", 0.4709, 0.6146, 0.1437], ["Hf", 0.3271, 0.5756, 0.734], ["Hf", 0.0565, 0.4457, 0.0729], ["O", 0.2783, 0.4081, 0.7975], ["O", 0.2478, 0.3328, 0.0326], ["O", 0.2835, 0.9052, 0.4251], ["O", 0.3542, 0.7444, 0.6464], ["O", 0.7093, 0.676, 0.6228], ["Hf", 0.864, 0.4572, 0.8534], ["Hf", 0.5499, 0.7907, 0.1456], ["O", 0.5572, 0.1552, 0.9788], ["O", 0.9206, 0.5685, 0.0218], ["O", 0.4737, 0.3364, 0.1428], ["O", 0.8609, 0.4424, 0.6527], ["O", 0.1516, 0.4412, 0.2348], ["O", 0.9836, 0.0506, 0.2923], ["Hf", 0.1629, 0.0537, 0.3827], ["O", 0.1384, 0.036, 0.0039], ["O", 0.5797, 0.9769, 0.2065], ["Hf", 0.2973, 0.309, 0.2038], ["O", 0.9102, 0.8188, 0.1615], ["Hf", 0.5569, 0.1697, 0.1742], ["O", 0.6782, 0.7554, 0.2708], ["O", 0.036, 0.3842, 0.9048], ["O", 0.2942, 0.4712, 0.5658], ["O", 0.0344, 0.1758, 0.4903], ["O", 0.1751, 0.9434, 0.2224], ["Hf", 0.8804, 0.9728, 0.8193], ["Hf", 0.5531, 0.463, 0.2714], ["Hf", 0.5399, 0.766, 0.6506], ["Hf", 0.2554, 0.3041, 0.6237], ["O", 0.576, 0.7829, 0.83], ["Be", 0.1359, 0.343, 0.8165], ["O", 0.1566, 0.2155, 0.2847], ["O", 0.3641, 0.1268, 0.172], ["O", 0.0643, 0.9355, 0.497], ["O", 0.8827, 0.0763, 0.0114], ["O", 0.1493, 0.5945, 0.0156], ["Hf", 0.7624, 0.6814, 0.4336], ["O", 0.7086, 0.0327, 0.8508], ["Hf", 0.1724, 0.0354, 0.818], ["O", 0.3658, 0.4464, 0.3246], ["O", 0.9636, 0.8608, 0.938]]}, "structure_after_r2scan": {"lattice_angstrom": [[11.279, 0.028, -0.06], [0.028, 10.778, -0.222], [-0.06, -0.222, 10.923]], "sites_fractional": [["O", 0.0054, 0.0891, 0.7527], ["O", 0.9266, 0.3653, 0.1972], ["O", 0.2251, 0.6878, 0.2634], ["O", 0.5067, 0.5673, 0.6996], ["O", 0.0701, 0.374, 0.6815], ["O", 0.143, 0.6689, 0.5029], ["Hf", 0.5402, 0.9757, 0.8682], ["Hf", 0.3022, 0.9804, 0.0714], ["Hf", 0.0307, 0.551, 0.6063], ["O", 0.6954, 0.4852, 0.1908], ["Hf", 0.8099, 0.6824, 0.1539], ["O", 0.761, 0.0678, 0.3542], ["O", 0.7967, 0.3737, 0.0026], ["Hf", 0.752, 0.194, 0.965], ["Hf", 0.4177, 0.0787, 0.5846], ["O", 0.3638, 0.8322, 0.1858], ["Hf", 0.2899, 0.6756, 0.0753], ["O", 0.3537, 0.0668, 0.8962], ["O", 0.4702, 0.9051, 0.0141], ["O", 0.5652, 0.0683, 0.4799], ["Hf", 0.927, 0.2456, 0.6486], ["Hf", 0.2132, 0.5435, 0.376], ["Hf", 0.645, 0.9288, 0.3791], ["O", 0.5906, 0.2767, 0.3411], ["O", 0.1928, 0.2184, 0.7871], ["O", 0.5037, 0.9527, 0.6887], ["Hf", 0.0762, 0.7268, 0.8774], ["O", 0.8634, 0.2853, 0.4596], ["O", 0.9026, 0.6564, 0.5512], ["O", 0.2234, 0.8172, 0.9845], ["Be", 0.8452, 0.7069, 0.6816], ["O", 0.8038, 0.8565, 0.4433], ["O", 0.4928, 0.4091, 0.9056], ["O", 0.8267, 0.0972, 0.5875], ["Hf", 0.9987, 0.9808, 0.1155], ["O", 0.3664, 0.632, 0.8947], ["Hf", 0.5448, 0.589, 0.9198], ["O", 0.8346, 0.2599, 0.8071], ["O", 0.153, 0.6242, 0.7341], ["Be", 0.7815, 0.3722, 0.1465], ["O", 0.8629, 0.6204, 0.3096], ["O", 0.3048, 0.1697, 0.4719], ["O", 0.1259, 0.8595, 0.7521], ["Hf", 0.6648, 0.4787, 0.6439], ["Hf", 0.6962, 0.2079, 0.4705], ["Hf", 0.0035, 0.2952, 0.3446], ["Be", 0.2608, 0.833, 0.2872], ["O", 0.2662, 0.006, 0.6508], ["O", 0.0635, 0.4483, 0.4393], ["O", 0.3998, 0.2283, 0.6893], ["Hf", 0.3729, 0.2801, 0.8818], ["O", 0.9362, 0.6256, 0.7844], ["Hf", 0.2009, 0.8342, 0.578], ["Hf", 0.9058, 0.0007, 0.4501], ["O", 0.6359, 0.3011, 0.6146], ["O", 0.6636, 0.7049, 0.0341], ["O", 0.6401, 0.517, 0.4525], ["O", 0.7218, 0.2298, 0.1474], ["O", 0.5804, 0.7957, 0.4839], ["O", 0.6945, 0.519, 0.8299], ["O", 0.8602, 0.8452, 0.7085], ["O", 0.4652, 0.6203, 0.1062], ["Hf", 0.3239, 0.57, 0.7192], ["Hf", 0.0371, 0.4609, 0.0794], ["O", 0.269, 0.412, 0.7934], ["O", 0.2642, 0.319, 0.0228], ["O", 0.2856, 0.9036, 0.4203], ["O", 0.3545, 0.739, 0.6315], ["O", 0.708, 0.6703, 0.6372], ["Hf", 0.8602, 0.4583, 0.8569], ["Hf", 0.5421, 0.7946, 0.141], ["O", 0.5667, 0.1481, 0.982], ["O", 0.9083, 0.5804, 0.0311], ["O", 0.4783, 0.333, 0.1541], ["O", 0.8513, 0.4345, 0.6597], ["O", 0.1606, 0.4498, 0.2152], ["O", 0.99, 0.0822, 0.3016], ["Hf", 0.1727, 0.0597, 0.3839], ["O", 0.1414, 0.045, 0.0022], ["O", 0.5747, 0.9767, 0.218], ["Hf", 0.3013, 0.3118, 0.1957], ["O", 0.8991, 0.8438, 0.1696], ["Hf", 0.5578, 0.1647, 0.1716], ["O", 0.6643, 0.7537, 0.273], ["O", 0.035, 0.3869, 0.9138], ["O", 0.2752, 0.4607, 0.5566], ["O", 0.0789, 0.1956, 0.5159], ["O", 0.1718, 0.9484, 0.2185], ["Hf", 0.8842, 0.9755, 0.8226], ["Hf", 0.5565, 0.4495, 0.2872], ["Hf", 0.5362, 0.7595, 0.6547], ["Hf", 0.2301, 0.2896, 0.6089], ["O", 0.5674, 0.7841, 0.834], ["Be", 0.1343, 0.3547, 0.8177], ["O", 0.1667, 0.2242, 0.2854], ["O", 0.3686, 0.126, 0.1769], ["O", 0.0705, 0.9398, 0.4884], ["O", 0.8881, 0.0854, 0.0149], ["O", 0.1372, 0.6023, 0.0097], ["Hf", 0.7548, 0.6732, 0.4422], ["O", 0.7136, 0.0252, 0.8538], ["Hf", 0.1735, 0.0386, 0.8154], ["O", 0.3694, 0.4612, 0.3205], ["O", 0.9746, 0.8683, 0.9438]]}, "run_times": ["r²SCAN and HSE06 on the channel's crystal in our DFT code (4 atoms): 11 s on 16 vCPUs (Intel Xeon).", "melt, quench and vibrations of the glass with PET-MAD, 6 runs (104 atoms): 2,281 to 2,843 s each on 4 vCPUs (AMD EPYC).", "r²SCAN relaxation of the glass in our DFT code, 6 runs (104 atoms): 133 to 531 s each on 16 vCPUs (AMD EPYC).", "levels of the glass in our DFT code, once with HSE06 and twice with dielectric-dependent PBE0, 6 runs (104 atoms): 481 to 760 s each on 16 vCPUs (AMD EPYC).", "melt and quench of the insulator on the channel with PET-MAD, 10 runs (284 atoms): 1,080 to 3,690 s each on 16 vCPUs (AMD EPYC).", "r²SCAN relaxation of the stack in our DFT code, 10 runs (374 atoms): 522 to 1,413 s each on 16 vCPUs (AMD EPYC, Intel Xeon)."]}